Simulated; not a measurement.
{"property": "local vibrational modes of a defect", "host": "germanium", "formula": "Ge", "defect": "C on a site of Ge paired with N on a site of Ge", "symbol": "C_Ge–N_Ge", "charge": "-3", "space_group_of_the_host": "Fd-3m", "series": ["Local modes of N on a site of Ge paired with another defect, in germanium", "Local modes of C_Ge–N_Ge in germanium, by charge", "Local modes of C_Ge–N_Ge(-3) across hosts"], "method": "Every value is calculated by DFT, and not measured, in the plane-wave PAW program VASP 6.6.1, and is in the meta-GGA r²SCAN unless it's under another method's name. The cell has 64 sites, on the measured lattice (at 298 K, doi:10.1107/S0021889875010965), with a shifted 2×2×2 k-mesh, a cutoff of 500 eV and the PAW files C_GW_new, Ge_d and N_GW_new. Its charge has a uniform background, and its forces no correction for that. Each run began with a rough one in PBEsol, from neutral atoms, whose mismatch in charge can set off a BRMIX warning there. The form and spin that it starts from were the lowest at this charge in HSE06, in a search of many sites, shapes and spins in our DFT code, on an earlier build, in which this charge is stable for some Fermi levels. That leaves out states whose carrier spreads into the host's bands. Such a search misses a lower form in about 4% of cases. r²SCAN relaxed that start, and moved each light atom (N#2 and C#1) by ±0.02 Å along three axes. The other force constants began as the perfect supercell's in r²SCAN, with guessed springs for new bonds. Those that a local mode needs were then calculated, by further moves along it, until at least 95% of it lay along calculated moves. That analysis is by our own code. To compare methods, r²SCAN, the screened hybrid HSE06 and the GGAs PBEsol and RPBE were each set to relax the defect in a cell of 64 sites with one k-point, and to move it there along the highest of those modes, up to three (only the highest of a degenerate set), allowing for a small change in their shape. All keep that one lattice. Each method's own would change its values. There is no dispersion term, spin–orbit coupling, temperature or zero-point expansion of the lattice.", "lab_check": "For modes of heavier atoms, r²SCAN passed a check against 45 measured lines in semiconductors, with none in an oxide. It found no mode for one. Its harmonic values of the rest were 2.0% off on average and 9% at worst, and its changes between defects in one host were 8% off, with the right sign in 269 of the 270 that were over 3%. HSE06 was about 2% off, and PBEsol and RPBE 3 to 4% too low. Over both H and heavier atoms, 45 isotope shifts were 4.6% off. Most of the measured lines were read in abstracts, reviews and tables, and no mode in a gap of the host's bands was among them.", "known_error": "No larger cell was tried in this host. In silicon, a cell of this size with this k-mesh mostly gave wavenumbers up to 3% lower than one of 216 sites, and another structure for H beside Pt or Ag. Harder PAW files at 950 eV changed 115 defects' modes by 0.5% on average and 7% at most. Moving every atom changed three defects' by at most 0.2%. A mode near a band's edge can count as local in one cell and not in another, and one can be missed if it's weakly localised, above all in a gap, or if it lies mostly on a displaced neighbour. Under 1,000 cm⁻¹ HSE06's values, which come from its forces, are now and then rough. ", "definitions": "A local mode here lies outside the perfect crystal's phonon bands (over 1% above their top, or in a gap and 2.5% clear of them), and has at least 30% of its kinetic energy on the light atoms and their neighbours. The defect's other atoms may have modes of their own, which are given apart, and only where they were calculated and lie over 2% above the bands. The point group is that of the atoms within about 3 Å of the defect, to 0.05 Å. Modes that it makes degenerate are given as one, at their mean, since the cell's shape and its k-points can split them, and can lower the point group too. Wavenumbers are harmonic unless they're called anharmonic, and are for each element's commonest isotope. Whether a mode shows in infrared absorption or Raman scattering isn't calculated. A light atom's force constants and own wavenumbers are with every other atom held, along its three principal axes, and aren't lines of a spectrum. Its quartiles are those of the wavenumbers among which its kinetic energy along that axis is shared once all atoms move. Inside the host's bands these are rough, since they rest mostly on the perfect crystal's force constants, and are no sharp lines. A small v is a vacancy.", "notes": ["In the search this charge was not stable in r²SCAN, so it may not occur in equilibrium."], "structure_in_r²SCAN": {"shape": "One C lies 0.62 Å from a 4-fold site of Ge, with 1 N at 1.24 Å and 2 Ge at 2.05 to 2.13 Å. One N lies between the sites, with 1 C at 1.24 Å and 1 Ge at 1.86 Å. A 4-fold site of Ge is empty, 2.97 Å from the C and 3.04 Å from the N. Those two atoms are 1.24 Å apart.", "point_group": "C1", "atoms_Å": {"C#1": "0.000 0.000 0.000", "N#2": "-0.672 -1.015 -0.228", "Ge#3": "-1.266 -2.192 -1.540", "Ge#4": "-1.001 1.012 1.472", "Ge#5": "1.549 0.808 -1.212"}, "largest_force_left_eV/Å": 0.005}, "electrons_in_r²SCAN": {"net_spin_μB": 0, "least_gap_within_one_spin_at_the_k_point_eV": 0.39, "energies_of_other_net_spins_above_it_unrelaxed_with_64_sites_and_one_k_point_eV": {"2 μB": 0.69}}, "top_of_the_host's_phonon_bands_in_r²SCAN": "297 cm⁻¹, from the force constants of a perfect cell of 216 sites.", "local_modes": [{"r²SCAN_wavenumber_cm⁻¹": 1660, "degeneracy": 1, "lies": "459% above the host's phonon bands", "motion": "It mainly stretches C#1–N#2.", "shares_of_its_kinetic_energy": {"N#2": 0.51, "C#1": 0.49}, "moves_for_a_longest_of_1": {"C#1": "0.52 0.82 0.22", "N#2": "-0.47 -0.77 -0.24"}, "changes_of_bonds_with_those_moves": {"C#1–N#2": 1.93, "N#2–Ge#3": -0.82, "C#1–Ge#4": -0.31, "C#1–Ge#5": -0.56}, "direction_of_N#2's_move": "20° from a ⟨110⟩ direction", "isotopes_in_r²SCAN": [{"change": "¹⁵N in place of ¹⁴N at N#2", "wavenumber_cm⁻¹": 1632, "shift_cm⁻¹": -28.1}, {"change": "¹³C in place of ¹²C at C#1", "wavenumber_cm⁻¹": 1628, "shift_cm⁻¹": -31.7}], "by_method_with_64_sites_and_one_k_point_cm⁻¹": {"r²SCAN": 1682, "HSE06": 1716, "PBEsol": 1647, "RPBE": 1621}, "methods'_range_as_%_of_their_mean": 5.7}, {"r²SCAN_wavenumber_cm⁻¹": 599, "degeneracy": 1, "lies": "102% above the host's phonon bands", "motion": "C#1 moves to and fro between Ge#4 and Ge#5, lengthening one distance as it shortens the other: an asymmetric stretch.", "shares_of_its_kinetic_energy": {"C#1": 0.87, "N#2": 0.07, "Ge#4": 0.04}, "moves_for_a_longest_of_1": {"C#1": "0.52 -0.35 -0.78", "N#2": "-0.21 -0.10 0.10", "Ge#4": "-0.05 0.03 0.07"}, "changes_of_bonds_with_those_moves": {"N#2–Ge#3": -0.1, "C#1–Ge#4": 1.08, "C#1–Ge#5": -0.72}, "direction_of_C#1's_move": "18° from a ⟨111⟩ direction", "isotopes_in_r²SCAN": [{"change": "¹⁵N in place of ¹⁴N at N#2", "wavenumber_cm⁻¹": 598, "shift_cm⁻¹": -1.3}, {"change": "¹³C in place of ¹²C at C#1", "wavenumber_cm⁻¹": 579, "shift_cm⁻¹": -20.5}], "by_method_with_64_sites_and_one_k_point_cm⁻¹": {"r²SCAN": 590, "HSE06": 612, "PBEsol": 575, "RPBE": 582}, "methods'_range_as_%_of_their_mean": 6.3}, {"r²SCAN_wavenumber_cm⁻¹": 534, "degeneracy": 1, "lies": "80% above the host's phonon bands", "motion": "It mainly stretches Ge#3–N#2.", "shares_of_its_kinetic_energy": {"N#2": 0.5, "C#1": 0.35, "Ge#3": 0.14}, "moves_for_a_longest_of_1": {"C#1": "0.49 0.75 -0.11", "N#2": "0.26 0.51 0.82", "Ge#3": "-0.09 -0.15 -0.15"}, "changes_of_bonds_with_those_moves": {"C#1–N#2": 0.15, "N#2–Ge#3": 1.21, "C#1–Ge#5": -0.75}, "direction_of_N#2's_move": "20° from a ⟨110⟩ direction", "isotopes_in_r²SCAN": [{"change": "¹⁵N in place of ¹⁴N at N#2", "wavenumber_cm⁻¹": 525, "shift_cm⁻¹": -9.1}, {"change": "¹³C in place of ¹²C at C#1", "wavenumber_cm⁻¹": 527, "shift_cm⁻¹": -7.5}], "by_method_with_64_sites_and_one_k_point_cm⁻¹": {"r²SCAN": 517, "HSE06": 530, "PBEsol": 497, "RPBE": 486}, "methods'_range_as_%_of_their_mean": 8.7}, {"r²SCAN_wavenumber_cm⁻¹": 422, "degeneracy": 1, "lies": "42% above the host's phonon bands", "shares_of_its_kinetic_energy": {"C#1": 0.81, "N#2": 0.14, "Ge#5": 0.02}, "moves_for_a_longest_of_1": {"C#1": "0.68 -0.41 0.61", "N#2": "-0.16 0.31 -0.15", "Ge#4": "-0.04 0.02 -0.03", "Ge#5": "-0.05 0.02 -0.04"}, "changes_of_bonds_with_those_moves": {"C#1–Ge#4": 0.11}, "direction_of_C#1's_move": "11° from a ⟨111⟩ direction", "isotopes_in_r²SCAN": [{"change": "¹⁵N in place of ¹⁴N at N#2", "wavenumber_cm⁻¹": 420, "shift_cm⁻¹": -1.9}, {"change": "¹³C in place of ¹²C at C#1", "wavenumber_cm⁻¹": 409, "shift_cm⁻¹": -13.3}]}, {"r²SCAN_wavenumber_cm⁻¹": 312, "degeneracy": 1, "lies": "5% above the host's phonon bands", "shares_of_its_kinetic_energy": {"N#2": 0.51, "Ge#5": 0.18, "C#1": 0.09, "Ge#3": 0.07, "Ge#4": 0.03}, "moves_for_a_longest_of_1": {"C#1": "-0.27 -0.29 0.20", "N#2": "-0.71 -0.16 0.68", "Ge#3": "0.09 -0.02 -0.13", "Ge#4": "0.03 -0.02 -0.10", "Ge#5": "0.19 0.18 0.00"}, "changes_of_bonds_with_those_moves": {"N#2–Ge#3": 0.23, "C#1–Ge#4": -0.23, "C#1–Ge#5": 0.62}, "direction_of_N#2's_move": "9° from a ⟨110⟩ direction", "isotopes_in_r²SCAN": [{"change": "¹⁵N in place of ¹⁴N at N#2", "wavenumber_cm⁻¹": 307, "shift_cm⁻¹": -5.1}, {"change": "¹³C in place of ¹²C at C#1", "wavenumber_cm⁻¹": 311, "shift_cm⁻¹": -1.1}]}], "light_atoms_in_r²SCAN": [{"atom": "N#2", "neighbours_Å": {"C#1": 1.238, "Ge#3": 1.86}, "angle_between_them_°": 145, "principal_axes": [{"axis": "-0.50 -0.82 -0.29", "force_constant_eV/Å²": 77.4, "own_wavenumber_cm⁻¹": 1226, "quartiles_cm⁻¹": [530, 1660, 1660]}, {"axis": "-0.39 -0.08 0.92", "force_constant_eV/Å²": 6.35, "own_wavenumber_cm⁻¹": 351, "quartiles_cm⁻¹": [260, 310, 310]}, {"axis": "-0.77 0.57 -0.28", "force_constant_eV/Å²": 2.91, "own_wavenumber_cm⁻¹": 238, "quartiles_cm⁻¹": [150, 190, 240]}]}, {"atom": "C#1", "neighbours_Å": {"N#2": 1.238, "Ge#4": 2.048, "Ge#5": 2.126}, "principal_axes": [{"axis": "-0.51 -0.83 -0.24", "force_constant_eV/Å²": 64.8, "own_wavenumber_cm⁻¹": 1212, "quartiles_cm⁻¹": [530, 600, 1660]}, {"axis": "-0.64 0.17 0.75", "force_constant_eV/Å²": 13.9, "own_wavenumber_cm⁻¹": 561, "quartiles_cm⁻¹": [600, 600, 600]}, {"axis": "0.58 -0.53 0.61", "force_constant_eV/Å²": 6.68, "own_wavenumber_cm⁻¹": 389, "quartiles_cm⁻¹": [420, 420, 420]}]}], "bonds_by_method_with_64_sites_and_one_k_point_Å": {"C#1–N#2": {"r²SCAN": 1.234, "HSE06": 1.232, "PBEsol": 1.241, "RPBE": 1.246}}, "host_crystal": {"primitive_cell_Å": ["0.0000 2.8289 -2.8289", "-2.8285 -2.8288 0.0000", "0.0000 2.8289 2.8289"], "supercell_matrices": {"64 sites": [[2, 4, 2], [2, 0, 2], [2, 0, -2]]}}, "run_times": ["r²SCAN relaxation, force constants and local modes, in VASP, in the small cell, on a 2×2×2 k-mesh (64 atoms): 6,832 s on 32 vCPUs (Intel Xeon).", "r²SCAN relaxation and displacements, in VASP, in the small cell (64 atoms): 1,960 s on 16 vCPUs (AMD EPYC).", "HSE06 relaxation and displacements, in VASP, in the small cell (64 atoms): 5,763 s on 32 vCPUs (AMD EPYC).", "PBEsol relaxation and displacements, in VASP, in the small cell (64 atoms): 731 s on 16 vCPUs (AMD EPYC).", "RPBE relaxation and displacements, in VASP, in the small cell (64 atoms): 1,148 s on 16 vCPUs (Intel Xeon).", "r²SCAN single point at another spin, in VASP, in the small cell (64 atoms): 182 s on 32 vCPUs (Intel Xeon)."]}